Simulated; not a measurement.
{"material": "amorphous Ta₃₈Al₃₁Hf₃₁ oxide", "nominal_atomic_percent": {"Al": 10.21, "Hf": 10.21, "O": 67.05, "Ta": 12.52}, "how_its_cells_were_made": "The learned potential PET-MAD-S 1.6 cooled 6 melts of about 97 atoms (starting temperature 3800 to 4400 K) at 84 to 97 K/ps, with its pressure corrected to DFT's, to 45% of their starting temperature, and then to 300 K in a few ps. VASP, in r²SCAN+rVV10 without spin, then relaxed each glass's atoms and volume at 0 K. Springs kept the hot anions from pairing. So fast a quench leaves more disorder than a real glass has, and the composition may really crystallise or unmix.", "cell": "Number 4 of 6. One cell's values scatter about the glass's.", "atoms_in_the_cell": {"Al": 10, "Hf": 10, "O": 65, "Ta": 12}, "structure": {"method": "A learned potential's quench, last relaxed in r²SCAN+rVV10 by our DFT code.", "cubic_cell_side_angstrom": 10.637, "positions_angstrom": {"Al": [[2.39, 8.73, 7.75], [0.73, 6.52, 7.05], [10.0, 1.76, 9.45], [7.98, 8.63, 1.85], [2.67, 6.67, 4.99], [10.15, 9.32, 7.66], [7.92, 10.08, 9.46], [10.32, 5.77, 4.42], [7.54, 5.84, 0.88], [8.28, 0.97, 6.68]], "Hf": [[5.23, 10.62, 8.1], [10.47, 7.33, 10.2], [1.35, 4.25, 9.77], [1.9, 3.57, 4.56], [2.26, 10.49, 10.17], [2.28, 6.04, 1.72], [7.39, 7.2, 8.62], [0.44, 8.51, 2.67], [0.62, 1.24, 1.74], [3.63, 2.58, 1.83]], "O": [[5.39, 2.31, 0.76], [0.16, 0.49, 10.53], [2.33, 7.3, 6.73], [5.59, 5.21, 2.96], [9.48, 2.19, 2.38], [4.96, 8.9, 3.68], [4.31, 0.4, 9.95], [1.05, 9.86, 6.68], [4.51, 6.5, 4.88], [1.83, 2.3, 3.0], [8.92, 5.48, 5.46], [5.9, 3.08, 8.52], [8.96, 9.86, 6.24], [6.86, 0.9, 2.3], [8.54, 6.51, 10.24], [1.36, 7.81, 0.96], [3.14, 4.03, 8.8], [8.37, 1.29, 4.9], [10.03, 7.6, 4.25], [6.6, 0.65, 6.96], [2.25, 8.07, 3.79], [8.59, 2.63, 10.15], [1.43, 2.18, 5.94], [6.76, 3.7, 4.75], [7.54, 9.78, 0.61], [2.92, 6.25, 10.31], [6.86, 7.26, 1.69], [7.18, 7.21, 4.27], [2.9, 0.17, 4.73], [4.06, 3.01, 3.82], [9.0, 8.65, 9.04], [4.09, 7.01, 1.81], [4.28, 0.56, 2.27], [10.02, 7.66, 6.81], [6.52, 4.63, 0.22], [2.01, 0.71, 8.49], [0.35, 3.07, 0.69], [0.39, 2.95, 8.74], [8.06, 9.39, 3.49], [9.58, 8.14, 1.36], [0.4, 6.02, 2.76], [10.25, 10.44, 2.89], [0.88, 8.75, 8.89], [4.01, 1.72, 7.1], [3.69, 9.79, 7.05], [8.52, 4.92, 2.0], [6.73, 0.85, 9.79], [5.65, 6.78, 9.56], [7.73, 5.33, 7.97], [10.6, 3.99, 3.9], [0.59, 5.93, 8.69], [4.92, 9.13, 0.87], [0.31, 5.46, 0.49], [9.16, 0.47, 8.39], [5.64, 4.69, 6.59], [1.07, 5.63, 5.54], [6.48, 9.18, 8.77], [2.72, 5.31, 3.65], [2.42, 1.52, 0.63], [3.33, 8.75, 9.35], [3.38, 4.2, 5.94], [8.49, 2.77, 6.96], [1.9, 10.02, 1.98], [2.7, 4.18, 1.08], [7.33, 7.69, 6.7]], "Ta": [[5.73, 0.2, 0.79], [3.37, 9.83, 3.28], [6.77, 2.95, 10.15], [5.03, 4.45, 4.6], [4.26, 7.51, 10.5], [8.53, 8.18, 5.39], [10.2, 4.24, 1.99], [4.31, 3.53, 7.53], [5.6, 7.12, 3.33], [2.29, 0.67, 6.59], [8.47, 0.73, 3.22], [7.73, 4.33, 6.39]]}}, "density": {"method": "The volume that VASP's r²SCAN+rVV10 gave after the learned potential's quench.", "known_error": "It was 4% from the measured density (root mean square) in 45 oxide glasses and dense films.", "g_per_cm3": 7.27}, "thermal_conductivity": {"method": "Calculated by the harmonic theory of Allen and Feldman, in r²SCAN+rVV10 without spin, by our plane-wave PAW DFT code. That relaxed the cell's atoms again at its volume, to 0.003 eV/Å, and found its force constants by perturbation theory, at 500 eV and Γ. They were interpolated to 4×4×4 wavevectors, with the long-ranged forces of the Born charges. A mode's diffusivity sums its couplings to the others by the heat flux, and we gave that sum's delta function a Gaussian's standard deviation of 1.3 meV, which is four spacings of the lower half of the modes. The modes have Bose–Einstein statistics, and the structure is frozen at every temperature. Anharmonicity, the long free paths of sound waves, any electrons' heat and a film's interfaces are left out.", "known_error": "It usually reads low, and it failed its check on films. For about 55 bulk oxide glasses at room temperature, it gave a median 0.8 of the measured value, and 0.65 to 1.1 for eight in ten. About a quarter of those were measured as diffusivities, which we multiplied by our own heat capacities. For 19 oxide and nitride films the median was 0.8 too, but that range was 0.5 to 1.6, and it predicted the changes between one laboratory's films no better than assuming none. In–Zn and In–Ga–Zn oxides read 0.45 to 0.75, and no oxide of Hf or Zr could be checked. Other temperatures are nearly unchecked, and the cold values can be much lower still, as Si₃N₄'s was at 100 K.", "at_300_k_w_per_m_k": 0.751, "along_x_y_and_z_at_300_k_w_per_m_k": [0.756, 0.773, 0.725], "by_temperature_w_per_m_k": {"100 K": 0.341, "150 K": 0.484, "200 K": 0.598, "250 K": 0.685, "300 K": 0.751, "400 K": 0.839, "500 K": 0.89, "600 K": 0.921}}, "dielectric_response": {"method": "Perturbation theory in r²SCAN+rVV10 by our DFT code, on a shifted 2×2×2 mesh, with the ions' part from the harmonic modes at Γ. One soft mode can dominate that part in a cell.", "known_error": "These weren't themselves checked against measurements. In 356 oxide cells both constants were a median 2% above those of a method in VASP, whose static constant erred by about 25% against measured oxides. That one was 1.6 to 1.8 times too high for five of nine films with much La or Zr, and only 0.4 to 0.6 of the four highest measured constants, those of Nb₂O₅, SrTa₂O₆, LaLuO₃ and a bismuth borate.", "electronic_dielectric_constant": 3.94, "static_dielectric_constant": 13.7, "mean_born_charges_e": {"Al": 3.15, "Hf": 4.98, "O": -2.28, "Ta": 5.57}}, "run_times": ["r²SCAN+rVV10 relaxation, perturbation theory with a field and Allen–Feldman sums in our DFT code (97 atoms): 551 s on 16 vCPUs (AMD EPYC)."]}